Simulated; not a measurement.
{"formula": "SrBi2Ta2O9", "space_group": "Cmc2_1", "property": "a calculation that gave no result", "of": {"calculation": "the study of a defect in HSE06", "settings": {"put": "Er", "on": "Bi", "light": true}}, "method": {"name": "the study of a defect in HSE06, for the crystal as relaxed in r²SCAN", "program": "VASP 6.6.1"}, "structure": {"cell": {"a": 25.136, "b": 5.553, "c": 5.558}, "sites": [["Sr", "4a", 0, 0.2479, 0], ["Bi", "8b", 0.1999, 0.2819, 0.0865], ["Ta", "8b", 0.0833, 0.2521, 0.4971], ["O", "4a", 0, 0.2068, 0.4828], ["O", "8b", 0.0675, 0.491, 0.7453], ["O", "8b", 0.0836, 0.0132, 0.2252], ["O", "8b", 0.1567, 0.317, 0.4772], ["O", "8b", 0.2502, 0.0203, 0.2954]], "relaxed_in": "r²SCAN", "starting_structure": "a measured one from the Crystallography Open Database"}, "ground_state": {"method": "r²SCAN", "program": "our DFT code", "energy_above_hull_meV_per_atom": 0, "magnetic_order": "none"}, "notes_on_the_results": {"notes": ["Not enough of the hybrid's runs finished soundly to give an energy.", "The remaining notes are on the crystal's structure and ground state.", "Without spin–orbit coupling, a wide gap in r²SCAN of an oxide of Bi is typically within about 10% of the measured edge of absorption."]}, "run_times": {"this_calculation": ["Our DFT code, r²SCAN single point (28 atoms, 36 k-points): 13 s on 4 vCPUs (AMD EPYC).", "Our DFT code, HSE06 single point with band energies (28 atoms, 36 k-points, bands at 3 k-points): 3.7 min on 16 vCPUs (AMD EPYC).", "Our DFT code, r²SCAN single point with band energies (28 atoms, 72 k-points, bands at 4 k-points): 10 s on 16 vCPUs (AMD EPYC).", "Our DFT code, r²SCAN DFPT Γ-point phonons, permittivity and Born charges with their ground state (28 atoms, 48 k-points, further k-points of its own for the field's response): 2.9 min on 16 vCPUs (AMD EPYC).", "pydefect, finite-size charge corrections, 55 runs: 2 to 7 s each on 4 vCPUs, summing to 2.4 min."]}}